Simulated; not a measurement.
{"material": "amorphous SiO₂/largely crystalline HfO₂ with an oxide layer of 75% Tc and 25% Be", "family": "dipole layers between amorphous silica and largely crystalline hafnia", "design": {"dopant": "Be", "codopant": "Tc", "share": 75}, "added_cations_1e14_per_cm2": {"Be": 1.81, "Tc": 5.44}, "method": "Learned potentials made this structure. NEP89 quenched the two films, and PET-MAD relaxed them, and then, with every mass set to 25 u, melted the middle of the stack at 5000 K, held it at 3200 K for 4.5 ps, cooled it to 1400 K in 9 ps and then to 100 K, and relaxed it. r²SCAN at 500 eV (PAW, Γ point, dipole correction) then relaxed it for up to 12 steps, towards 0.12 eV/Å. Atoms tagged 0 stayed where the potentials put them, and those tagged 2 moved as one body. The undoped stacks' and crystalline oxides' values were calculated beforehand in the DFT code, with the same PAW files. A threshold shift is the vacuum step of a blank, which is the same stack with a layer of HfO₂, less this stack's. In trials with Tc alone, no chain of bonds joined the silica to the hafnia in 8 of 11 cells. The shift of such a cell is that of two separate faces with the oxide between them, and not of a bonded gate stack.", "check_against_measurements": "This method missed its check: for six elements, differences between mean shifts were 0.32 V off, where 0.25 was allowed and predicting no change gives 0.44. That supports a large change's direction, and not its size. The other quantities are unchecked. No measured shift was compared for Be. No measured shift was compared for Tc.", "limits": "There is no silicon channel, gate metal or fixed charge, and the layer was put at the interface by hand. The potentials have no explicit long-range electrostatics. PET-MAD's energies favour large dipoles more than r²SCAN's do, so it probably exaggerates differences between layers. The slab's free faces can set its gap. The melt's height is fixed by an assumed volume for each oxide, which the added thickness mostly repeats.", "note": "This is one small glass. Its step scatters from glass to glass by 0.6 to 1.2 V, depending on the layer, so only the mean of many is a prediction. A state's shares are as the DFT code divides it among the atoms, and another division would give other shares.", "zero_of_the_shifts": "The blank only adds HfO₂ to HfO₂, which should shift nothing, yet its vacuum step lies 0.26 ± 0.05 V from that of the stack with no layer, for an unknown cause. So the zero of these shifts is unsure by about that much, and those from the blank were mostly more negative than the measured ones.", "r2SCAN": {"vacuum_step_hafnia_less_silica_eV": -2.719, "slab_gap_eV": 0.574, "highest_filled_state_shares": {"Si": 0.02, "O": 0.95, "Hf": 0.02, "Tc": 0.0, "Be": 0.01}, "lowest_empty_state_shares": {"Si": 0.0, "O": 0.46, "Hf": 0.03, "Tc": 0.51, "Be": 0.0}, "threshold_shift_V": 1.025, "largest_force_left_eV_per_angstrom": 2.29, "dopants": {"Be": {"effective_coordination_number": 2.44, "oxygen_bond_angstrom": 1.502, "share_of_its_oxygens_on_Si": 0.4, "share_of_its_oxygens_on_Hf": 0.8}, "Tc": {"effective_coordination_number": 4.12, "oxygen_bond_angstrom": 1.739, "share_of_its_oxygens_on_Si": 0.04, "share_of_its_oxygens_on_Hf": 0.62}}, "Si_O_Si_bridges": 44, "oxygens_on_one_Si": 8, "O_O_bonds": 0}, "structure_from_the_learned_potentials": {"cell_angstrom": [10.5, 10.5, 31.0], "elements": "Si O O O O O Si O O O O O Si Si O Si O O O Si O O O Si O Si Si Si O O Si Si O Si Si Si O O O Si Si O Si O O Si O O O O O Si O Si O O O O Si O Si O Si O O O O O O O O O O O O O O O Hf Hf O O O O O Hf Hf Hf Hf O O O O O O O Hf O Hf Hf O Hf O Hf Hf O O O O O Hf O O O O O O Hf O O O Hf O O Hf Hf O Hf O O Hf O Hf Hf O Hf O O O O O O Hf Hf O O O O Tc O Tc O O Tc Tc O O O O O O O Tc O O O O O Be Be O Tc O O O", "tags": "1101111100111111100001001000011101100010000010000010101010100010111001111112221212212121112122112122222122211121121221121211111222122122111222111111111111111111111111111111111", "positions_angstrom": [[0.346, 2.902, 11.17], [4.95, 7.852, 11.65], [5.498, 1.942, 7.671], [5.659, 5.318, 15.148], [9.73, 2.848, 12.49], [3.341, 8.982, 10.019], [2.041, 8.046, 10.313], [3.504, 1.512, 9.692], [8.62, 5.064, 6.572], [3.021, 6.167, 7.878], [5.286, 0.664, 13.644], [8.127, 4.042, 10.882], [4.923, 9.022, 10.512], [8.028, 3.137, 12.225], [4.856, 6.37, 17.255], [5.725, 4.402, 13.781], [7.009, 6.394, 11.246], [2.45, 4.68, 5.669], [6.457, 4.384, 7.9], [3.416, 8.642, 6.132], [3.221, 0.674, 7.311], [8.356, 5.872, 9.033], [1.993, 8.897, 6.928], [6.089, 3.212, 6.849], [3.245, 4.048, 10.037], [8.752, 9.887, 7.194], [2.376, 6.126, 6.363], [6.188, 8.374, 7.683], [5.011, 3.895, 5.846], [4.613, 2.401, 11.718], [5.436, 6.331, 11.371], [5.62, 1.16, 12.176], [9.232, 0.253, 5.894], [8.282, 5.656, 10.63], [3.404, 5.533, 9.402], [0.744, 7.982, 7.455], [3.233, 3.182, 7.664], [9.786, 8.64, 7.366], [1.012, 7.965, 9.054], [7.53, 5.58, 7.687], [8.826, 3.444, 6.473], [0.48, 1.343, 7.512], [0.002, 1.269, 5.952], [3.533, 9.895, 5.102], [2.448, 6.404, 10.4], [3.462, 3.5, 6.065], [7.404, 2.807, 6.001], [4.726, 8.61, 7.066], [8.807, 0.345, 8.513], [3.287, 2.171, 5.158], [3.183, 4.434, 16.138], [3.953, 1.818, 8.213], [1.857, 2.399, 11.607], [2.821, 0.724, 5.705], [4.9, 5.946, 9.85], [9.991, 2.781, 5.545], [7.165, 1.782, 12.006], [9.069, 2.975, 8.015], [4.719, 4.886, 16.413], [6.768, 6.92, 7.265], [9.789, 1.638, 8.572], [0.836, 6.633, 6.525], [3.288, 2.639, 10.852], [7.237, 9.408, 7.02], [5.418, 10.437, 11.102], [10.286, 1.848, 10.079], [9.456, 6.426, 11.374], [3.229, 7.18, 5.451], [1.272, 0.677, 5.191], [7.29, 4.041, 13.36], [4.912, 3.131, 14.231], [5.941, 8.657, 9.271], [9.022, 3.634, 20.321], [0.988, 1.843, 21.785], [7.967, 5.821, 19.276], [10.071, 5.424, 25.849], [2.014, 5.43, 25.888], [7.582, 3.682, 24.08], [2.512, 2.05, 20.352], [0.866, 0.174, 25.469], [8.809, 9.17, 22.25], [10.109, 3.674, 23.891], [2.015, 8.924, 25.888], [8.757, 0.166, 20.252], [4.816, 5.436, 25.83], [10.446, 3.637, 21.774], [3.447, 8.929, 24.353], [4.807, 1.926, 17.816], [2.157, 2.652, 16.231], [0.655, 3.927, 17.156], [4.817, 1.935, 25.831], [0.941, 8.926, 22.351], [10.108, 7.176, 23.892], [4.857, 7.181, 23.871], [8.991, 1.913, 22.202], [6.26, 1.693, 21.71], [8.699, 5.432, 24.376], [1.478, 3.978, 20.466], [8.699, 1.932, 24.376], [0.867, 7.177, 25.47], [7.584, 7.184, 24.08], [6.107, 0.184, 25.463], [4.816, 8.933, 25.827], [0.758, 6.012, 11.859], [0.868, 3.676, 25.47], [2.328, 0.176, 24.07], [4.856, 3.679, 23.875], [8.885, 5.185, 22.183], [7.283, 7.041, 21.236], [3.704, 5.431, 22.208], [6.109, 3.683, 25.463], [8.726, 2.794, 15.426], [4.608, 6.662, 20.036], [7.256, 5.434, 25.893], [3.919, 8.85, 22.252], [2.331, 3.679, 24.073], [10.072, 8.932, 25.848], [7.984, 8.748, 20.439], [2.001, 7.193, 20.699], [2.018, 1.925, 25.888], [3.672, 1.969, 22.223], [6.109, 7.184, 25.46], [4.034, 3.544, 20.183], [0.848, 5.624, 22.38], [5.264, 7.241, 21.764], [3.105, 5.375, 20.268], [9.855, 7.387, 20.723], [3.448, 1.928, 24.356], [7.259, 1.935, 25.898], [7.58, 0.185, 24.081], [7.703, 1.914, 20.166], [7.256, 8.935, 25.894], [3.447, 5.431, 24.356], [4.818, 0.106, 21.684], [2.328, 7.179, 24.068], [8.698, 8.934, 24.374], [0.945, 0.288, 19.862], [6.402, 1.467, 16.318], [3.755, 0.5, 20.1], [4.855, 0.182, 23.874], [10.076, 1.926, 25.844], [10.107, 0.172, 23.889], [5.195, 3.433, 21.828], [10.145, 0.254, 21.802], [8.791, 0.124, 15.971], [6.621, 3.746, 20.246], [2.416, 5.874, 18.37], [5.05, 5.287, 12.553], [8.148, 1.593, 16.459], [10.218, 6.31, 18.214], [0.995, 5.636, 17.357], [6.215, 5.229, 22.028], [3.864, 1.544, 15.992], [5.729, 7.955, 17.349], [0.738, 10.043, 18.24], [1.076, 2.591, 14.676], [0.522, 4.393, 10.653], [6.182, 9.219, 21.099], [9.739, 9.242, 18.251], [4.645, 9.23, 17.491], [6.22, 1.275, 19.041], [8.598, 1.972, 18.109], [7.703, 5.15, 20.769], [5.331, 3.777, 17.426], [1.292, 8.042, 11.716], [1.914, 8.875, 17.997], [6.958, 8.18, 18.577], [0.867, 0.754, 17.016], [4.806, 1.677, 14.68], [0.31, 3.537, 13.813], [0.619, 4.966, 13.451], [0.681, 7.278, 21.811], [6.498, 8.146, 15.89], [2.803, 2.229, 18.288], [1.086, 6.468, 15.91]]}, "structure_after_r2SCAN": {"cell_angstrom": [10.5, 10.5, 31.0], "elements": "Si O O O O O Si O O O O O Si Si O Si O O O Si O O O Si O Si Si Si O O Si Si O Si Si Si O O O Si Si O Si O O Si O O O O O Si O Si O O O O Si O Si O Si O O O O O O O O O O O O O O O Hf Hf O O O O O Hf Hf Hf Hf O O O O O O O Hf O Hf Hf O Hf O Hf Hf O O O O O Hf O O O O O O Hf O O O Hf O O Hf Hf O Hf O O Hf O Hf Hf O Hf O O O O O O Hf Hf O O O O Tc O Tc O O Tc Tc O O O O O O O Tc O O O O O Be Be O Tc O O O", "tags": "1101111100111111100001001000011101100010000010000010101010100010111001111112221212212121112122112122222122211121121221121211111222122122111222111111111111111111111111111111111", "positions_angstrom": [[0.408, 2.948, 11.177], [4.956, 7.91, 11.608], [5.498, 1.942, 7.671], [6.329, 5.666, 14.816], [9.765, 2.872, 12.381], [3.383, 9.052, 9.946], [2.093, 8.114, 10.262], [3.595, 1.542, 9.723], [8.62, 5.064, 6.572], [3.021, 6.167, 7.878], [5.743, 1.041, 13.688], [8.174, 4.175, 10.798], [4.94, 9.095, 10.485], [8.16, 3.141, 12.029], [6.152, 7.025, 17.126], [5.913, 4.614, 13.632], [7.069, 6.519, 11.187], [2.45, 4.68, 5.669], [6.457, 4.384, 7.9], [3.416, 8.642, 6.132], [3.221, 0.674, 7.311], [8.405, 5.963, 8.986], [1.993, 8.897, 6.928], [6.089, 3.212, 6.849], [3.328, 4.096, 10.055], [8.752, 9.887, 7.194], [2.376, 6.126, 6.363], [6.188, 8.374, 7.683], [5.011, 3.895, 5.846], [4.661, 2.482, 11.78], [5.496, 6.432, 11.256], [5.773, 1.283, 12.087], [9.232, 0.253, 5.894], [8.352, 5.78, 10.578], [3.437, 5.571, 9.384], [0.744, 7.982, 7.455], [3.233, 3.182, 7.664], [9.786, 8.64, 7.366], [1.026, 7.956, 9.053], [7.53, 5.58, 7.687], [8.826, 3.444, 6.473], [0.48, 1.343, 7.512], [0.002, 1.269, 5.952], [3.533, 9.895, 5.102], [2.533, 6.473, 10.405], [3.462, 3.5, 6.065], [7.404, 2.807, 6.001], [4.726, 8.61, 7.066], [8.807, 0.345, 8.513], [3.287, 2.171, 5.158], [4.061, 5.54, 16.066], [3.953, 1.818, 8.213], [1.918, 2.424, 11.593], [2.821, 0.724, 5.705], [4.951, 6.012, 9.77], [9.991, 2.781, 5.545], [7.277, 1.83, 11.632], [9.069, 2.975, 8.015], [5.667, 5.626, 16.305], [6.768, 6.92, 7.265], [9.789, 1.638, 8.572], [0.836, 6.633, 6.525], [3.345, 2.68, 10.858], [7.237, 9.408, 7.02], [5.381, 10.473, 11.199], [10.346, 1.934, 10.044], [9.501, 6.526, 11.379], [3.229, 7.18, 5.451], [1.272, 0.677, 5.191], [7.305, 3.882, 13.218], [4.889, 3.547, 14.335], [5.975, 8.726, 9.273], [10.007, 5.04, 19.907], [1.946, 3.243, 21.323], [8.977, 7.051, 18.76], [11.102, 6.815, 25.419], [3.045, 6.821, 25.458], [8.613, 5.073, 23.65], [3.464, 3.559, 19.987], [1.897, 1.565, 25.038], [9.838, 10.522, 21.819], [11.139, 5.064, 23.461], [3.046, 10.314, 25.458], [9.796, 1.578, 19.881], [5.846, 6.827, 25.4], [11.422, 5.059, 21.365], [4.477, 10.32, 23.923], [5.604, 2.572, 17.781], [3.254, 3.669, 15.867], [1.65, 5.077, 16.606], [5.848, 3.326, 25.401], [1.942, 10.301, 22.06], [11.139, 8.567, 23.462], [5.888, 8.572, 23.441], [9.994, 3.298, 21.791], [7.273, 3.182, 21.45], [9.73, 6.822, 23.946], [2.458, 5.424, 20.103], [9.729, 3.323, 23.945], [1.897, 8.567, 25.04], [8.615, 8.574, 23.65], [7.138, 1.575, 25.033], [5.846, 10.324, 25.397], [0.818, 6.18, 11.831], [1.898, 5.066, 25.04], [3.359, 1.567, 23.64], [5.886, 5.07, 23.445], [9.868, 6.573, 21.751], [8.353, 8.369, 20.721], [4.749, 6.822, 21.757], [7.139, 5.074, 25.033], [9.529, 3.591, 15.021], [5.663, 8.096, 19.576], [8.286, 6.824, 25.463], [4.994, 10.29, 21.801], [3.361, 5.07, 23.643], [11.102, 10.323, 25.417], [9.112, 10.131, 19.958], [3.098, 8.611, 20.416], [3.048, 3.316, 25.458], [4.686, 3.352, 21.79], [7.139, 8.574, 25.03], [4.971, 4.987, 19.769], [1.864, 6.952, 22.053], [6.309, 8.666, 21.328], [4.083, 6.834, 19.767], [10.933, 8.697, 20.461], [4.478, 3.319, 23.926], [8.289, 3.326, 25.468], [8.611, 1.576, 23.651], [8.7, 3.262, 19.916], [8.286, 10.326, 25.464], [4.477, 6.822, 23.925], [5.956, 1.528, 21.176], [3.358, 8.57, 23.638], [9.729, 10.325, 23.944], [2.004, 1.228, 19.729], [7.274, 2.307, 16.152], [4.765, 1.949, 19.621], [5.886, 1.573, 23.444], [11.106, 3.316, 25.414], [11.137, 1.563, 23.459], [6.135, 4.896, 21.399], [11.178, 1.605, 21.413], [9.711, 1.025, 16.175], [7.573, 5.135, 19.8], [3.254, 7.175, 17.946], [5.121, 5.37, 12.438], [8.979, 2.535, 16.288], [11.234, 7.474, 17.292], [2.065, 6.779, 16.637], [7.266, 6.637, 21.636], [4.608, 1.941, 16.131], [6.715, 8.776, 17.176], [1.642, 10.978, 18.151], [1.806, 3.144, 14.703], [0.616, 4.469, 10.741], [7.281, 10.547, 20.739], [10.633, 10.12, 18.366], [5.46, 9.879, 17.293], [7.257, 2.223, 19.003], [9.405, 3.343, 17.813], [8.689, 6.514, 20.32], [6.143, 4.402, 17.238], [1.398, 8.17, 11.691], [2.837, 9.909, 17.674], [7.977, 9.393, 18.25], [1.623, 1.74, 17.033], [5.231, 2.015, 14.682], [0.794, 4.043, 14.221], [0.854, 5.363, 13.546], [1.767, 8.638, 21.517], [7.338, 8.979, 15.652], [3.603, 3.436, 17.99], [2.345, 7.523, 15.188]]}, "run_times": ["melt and quench of 2 cells with the learned potential PET-MAD, 64 runs (175 atoms): 2,237 to 7,540 s each on 4 vCPUs (AMD EPYC, Intel Xeon).", "r²SCAN relaxation, 126 runs (175 atoms): 213 to 1,659 s each on 16 vCPUs (AMD EPYC, Intel Xeon).", "HSE06 single point, 3 runs (175 atoms): 982 to 1,616 s each on 16 vCPUs (AMD EPYC, Intel Xeon)."]}